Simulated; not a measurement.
{"formula": "PbMoO4", "space_group": "I4_1/a", "property": "the gap and the moments in a hybrid functional", "method": {"name": "a hybrid functional, starting from the crystal as relaxed in r²SCAN", "program": "dft", "settings": {"hybrid": "PBE0"}, "run_in": "PBE0", "as_run": ["The DFT code calculated the crystal as relaxed in r²SCAN, with no atom moved, in PBE0, which has 25% exact exchange at every range, with the rest of exchange and correlation from PBE."], "in_general": "Bands and any moments are made self-consistent in the hybrid from the ground state's magnetic order, with atoms held and without spin–orbit coupling. The less a crystal screens, the more exact exchange it needs. In our tests against 125 nonmagnetic solids' measured gaps, HSE06 was mostly nearer where PBE0 gave under 5 eV, which averaged 0.5 too wide. PBE0 was nearer above. Beyond 6.5 eV both fell short. The DFT code gives the levels and the moments, and our own scripts find the band edges among them.", "caveats": ["Spin–orbit coupling, which is left out, may narrow this gap. In our tests on 186 insulators with lead, pooled over methods from PBE and r²SCAN to hybrids and G₀W₀, it took 0.3 eV off the gap in the median, and up to 1.4."]}, "notes": ["The DFT code calculated the crystal as relaxed in r²SCAN, with no atom moved, in PBE0, which has 25% exact exchange at every range, with the rest of exchange and correlation from PBE."], "values": {"band_gap_by_PBE0_in_eV": 4.46}, "structure": {"origin_choice": 2, "cell": {"a": 5.455, "c": 12.067}, "sites": [["Pb", "4a", 0, 0.25, 0.125], ["Mo", "4b", 0, 0.25, 0.625], ["O", "16f", 0.1385, 0.0165, 0.7063]], "relaxed_in": "r²SCAN", "starting_structure": "a measured one from the Crystallography Open Database"}, "notes_on_the_results": {"notes": ["Band gap (PBE0): 4.46 eV, indirect, from a point near k = (0.34, 0.4, 0) to a point near k = (0.47, 0.03, 0.08). The least direct gap is 4.60 eV, at a point near k = (0.47, 0.01, 0). Spin–orbit coupling, which is left out, may narrow this gap. In our tests on 186 insulators with lead, pooled over methods from PBE and r²SCAN to hybrids and G₀W₀, it took 0.3 eV off the gap in the median, and up to 1.4. r²SCAN's own gap is 2.99 eV, and its least direct gap is 3.13 eV. Here k is in the reciprocal axes of the conventional cell."]}, "run_times": {"this_calculation": ["PBE0 single point with band energies (12 atoms, 75 k-points, bands at 6 k-points): 51 s on 16 vCPUs (AMD EPYC)."]}}